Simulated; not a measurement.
{"step": "Zn(Me-amd)(C2H5)* → Zn(C2H5)* + Me-amd*", "abbreviations": {"Me-amd": "N,N'-dimethylacetamidinate, C4H9N2"}, "face": "Ru(0001)", "about": "Part of a network of reactions for the thermal atomic layer deposition of Ru on itself. The slab was cut from the crystal at rev-vdW-DF2's lattice (a = 2.711, c = 4.276 Å), and is 6.4 Å thick, with its lowest 50% of atoms held. In rev-vdW-DF2's tests of this slab with Cl, CO and an adatom, a finer k-mesh than the energies' moved an energy of adsorption by up to 0.01 eV (0.5%), a wider cell (where the site was the same) by 0.01 eV (0.6%), and more held layers by 0.07 eV (3.3%), where the percentages are of those energies' mean size.", "method": "Plane-wave PAW DFT in our DFT code. rev-vdW-DF2 made the structures and vibrations, from starts that learned potentials proposed, and r²SCAN+rVV10, optB88-vdW and RPBE are single points on those structures. optB88-vdW is close kin to rev-vdW-DF2, so their agreement shows little, and RPBE has no dispersion, so it binds large fragments too weakly. A star marks what is adsorbed. Each fragment is alone in its cell on a clean face, where a film that grows is crowded and rough. Energies are electronic, with no zero-point energy unless they say so. The slab is Ru64, with its lowest 32 atoms held, in a cell of 1.02 nm² by 25 Å, with a dipole correction. Its k-mesh is 2×2 shifted for structures and 3×3 shifted for energies, which are extrapolated from a Gaussian smearing of 0.2 eV. Each energy had a search for lower electronic states. rev-vdW-DF2's also tested for a magnet, and the other methods have spin only where it found one. Wavenumbers are with the slab held still, so by the reduced mass the stretch of a bond to one of its atoms is too low, by up to about half where that atom is much the lighter. Reactants and products are each at their lowest found, and apart, from runs that aren't among those timed here. Free molecules and solids were relaxed in rev-vdW-DF2 too, in cells and meshes of their own, and each method has one cutoff for them and the slab. Atoms count as bonded within 1.22 times the sum of their covalent radii plus 0.1 Å, and hollows of different stacking aren't told apart.", "search": "The learned potential PET-MAD began 32 scans, and refined the lowest, which it also tried at 24 other places. Another learned potential climbed from 32 copies of the lowest tops. DFT tried 3 of the lowest paths, and a lower one may exist. Moves between sites and conformers are taken to be faster than the step. One calculator jumped between all these structures, which is the likely cause of any warning on its trajectory's energy.", "known_errors": ["Against 15 barriers of small molecules on Ru, Rh, Ir and NiAl, derived from measurements (three are those of functionals that match molecular beams, one of them RPBE), the mean absolute error was 0.41 eV (46% of the mean size) in rev-vdW-DF2, 0.50 (55%) in r²SCAN+rVV10, 0.35 (39%) in optB88-vdW and 0.16 (18%) in RPBE. On average rev-vdW-DF2 put the 7 from the gas 0.56 eV (77%) too low, the 5 splittings on the surface 0.29 eV (31%) too low and the 3 recombinations 0.28 eV (22%) too high. In rev-vdW-DF2, 29 differences between them of over 0.2 eV (0.87 on average) were 58% off, and 86% had the right sign. So rev-vdW-DF2 missed our pass mark (0.2 eV and 25%, with differences under 50% off and 85% right in sign). RPBE met it. Trends between faces are barely tested. No measured case had a halogen, a precursor or a large ligand, or was on Mo or a silicide.", "In all 26 whole reactions that were checked against tabulated enthalpies (of metal halides, carbonyls and RuO₄), all four methods put the way from the gaseous precursor to the film too far uphill, by a mean 1.6 to 1.9 eV a molecule (47% to 57% of the mean size). Their spread doesn't show this error, and how it's shared among the steps is unknown.", "A random 162 steps were searched again on PET-MAD alone, about three times as hard and from another seed. In rev-vdW-DF2 its top was over 0.1 eV lower (about 14% of a typical barrier) in 24, and that much higher in 11. Only 10 of the lower ones were converged saddles that lead to the products, and those were at most 0.5 eV lower.", "As a test of the program alone, VASP made r²SCAN+rVV10 single points on the same structures for 1099 steps of smaller fragments without spin. Its barriers differed from our DFT code's by a mean 0.004 eV (0.6% of their mean size), and by at most 0.03."], "outcome": "On the lowest proposed path DFT found no saddle, and its start relaxed straight to the products. The top is no stationary point: DFT relaxed it with its reacting coordinates held where PET-MAD's path was highest, and with springs on any other bond within the adsorbate that was about to part.", "top_above_the_free_molecule_eV": {"rev-vdW-DF2": -3.3, "r²SCAN+rVV10": -3.69, "optB88-vdW": -3.26, "RPBE": -0.98, "range": "2.71 eV, 97% of their mean size (0.43 eV without RPBE)", "signs": "agree"}, "rates": {"about": "By transition-state theory, at kT/h over the highest in free energy of the top and the two sides, with no tunnelling, diffusion or count of equivalent paths. Where two fragments meet, a constant is per site, and is to be multiplied by both coverages. The adsorbate's atoms vibrate harmonically on a rigid slab, with imaginary modes and those under 50 cm⁻¹ raised to that, which understates the entropy of what is loosely bound.", "°C": [200, 300, 400], "backward": {"rev-vdW-DF2_zero_point_change_to_the_top_eV": -0.01, "rev-vdW-DF2_prefactor_over_the_top_at_300_°C_per_s": "5.0e+10", "log10_rate_constant_per_s": {"rev-vdW-DF2": [8.8, 9.1, 9.3], "r²SCAN+rVV10": [8.9, 9.2, 9.4], "optB88-vdW": [8.5, 8.9, 9.1], "RPBE": [5.0, 6.0, 6.7], "range": [3.9, 3.2, 2.7], "range_without_RPBE": [0.4, 0.3, 0.3]}}}, "in_rev-vdW-DF2": {"apart": {"Zn(C2H5)*": "Zn to 3 Ru", "Me-amd*": "N to 2 Ru; N to 1 Ru"}, "along_the_path": {"top": {"eV_against_the_top_on_the_structures_mesh": 0.0, "parting_Zn1–N19_Å": 2.74, "bonded": "Zn to 2 Ru; N to 2 Ru (×2); C to 1 Ru"}, "after": {"eV_against_the_top_on_the_structures_mesh": -0.1, "parting_Zn1–N19_Å": 3.19, "bonded": "Zn to 3 Ru; N to 2 Ru (×2); C to 1 Ru"}}, "at_the_top": {"bonds_to_the_slab_Å": {"Zn1–Ru(s)": [2.56, 2.63], "N13–Ru(s)": [2.09, 2.18], "C14–Ru(s)": [2.15], "N19–Ru(s)": [2.13, 2.3]}, "own_bonds_Å": {"Zn1–C2": 1.98, "C2–C5": 1.53, "C9–N13": 1.48, "N13–C14": 1.43, "C14–C15": 1.51, "C14–N19": 1.41, "N19–C20": 1.48}, "bader_charge_e": -0.43, "bader_charges_e": {"Zn1": 0.5, "C2": -0.26, "C5": 0.04, "C9": 0.31, "N13": -0.99, "C14": 0.59, "C15": 0.02, "N19": -0.99, "C20": 0.28}, "work_function_eV": {"clean": 5.3, "with_it": 4.23}, "d_band_centre_of_the_bonded_atoms_when_clean_eV": -1.46, "largest_move_of_a_slab_atom_Å": 0.13, "wavenumbers_cm-1": "25i 19 60 75 96 108 124 134 144 153 178 203 221 225 235 263 271 290 335 370 387 487 490 539 579 599 733 889 892 923 985 996 1000 1039 1065 1074 1078 1114 1127 1192 1208 1230 1347 1363 1378 1384 1392 1404 1409 1416 1423 1430 1442 1448 1449 2882 2900 2910 2915 2918 2951 2959 2966 2967 2980 2985 2988 3004 3040", "structure_Å": "Zn1 0.00 0.00 2.22; C2 -0.24 0.24 4.17; H3 0.42 1.07 4.49; H4 0.14 -0.67 4.66; C5 -1.69 0.52 4.56; H6 -1.82 0.60 5.65; H7 -2.06 1.46 4.11; H8 -2.36 -0.28 4.21; C9 0.05 3.94 2.82; H10 -0.88 4.36 2.41; H11 0.56 4.73 3.39; H12 -0.21 3.11 3.49; N13 0.88 3.45 1.70; C14 2.13 2.84 2.06; C15 2.91 3.53 3.15; H16 3.98 3.29 3.10; H17 2.54 3.24 4.15; H18 2.81 4.61 3.04; N19 2.30 1.45 1.86; C20 3.22 0.76 2.79; H21 2.77 0.75 3.80; H22 4.21 1.23 2.83; H23 3.33 -0.28 2.45; Ru(s) -1.26 0.13 -0.01; Ru(s) 1.54 0.20 0.08; Ru(s) 0.11 2.52 0.00; Ru(s) 1.46 4.78 0.07; Ru(s) 2.94 2.47 0.10"}}, "notes": ["Zn(Me-amd)(C2H5)* has no energy, as it relaxed to Zn(C2H5)* + Me-amd*.", "No barrier was sought between the gas and its adsorbed state."], "run_times": ["a search for a fragment's poses with the learned potential PET-MAD (87 atoms): 1,510 s on 16 vCPUs (Intel Xeon).", "a search for a step's saddles with the learned potential PET-MAD (87 atoms): 970 s on 16 vCPUs (AMD EPYC).", "rev-vdW-DF2 search for a saddle and its ends in our DFT code, with the learned potential PET-MAD choosing the steps, 2 runs (87 atoms): 517 to 2,809 s each on 16 vCPUs (AMD EPYC).", "rev-vdW-DF2 relaxation of a slab in our DFT code (64 atoms): 29 s on 16 vCPUs (AMD EPYC).", "rev-vdW-DF2 single point on a slab in our DFT code, with a search for lower electronic states, 3 runs (64 to 87 atoms): 18 to 349 s each on 16 vCPUs (AMD EPYC).", "r²SCAN+rVV10 single point on a slab in our DFT code, with a search for lower electronic states, 2 runs (64 to 87 atoms): 115 to 162 s each on 16 vCPUs (AMD EPYC).", "optB88-vdW single point on a slab in our DFT code, with a search for lower electronic states, 2 runs (64 to 87 atoms): 35 to 87 s each on 16 vCPUs (AMD EPYC).", "RPBE single point on a slab in our DFT code, with a search for lower electronic states, 2 runs (64 to 87 atoms): 31 to 160 s each on 16 vCPUs (AMD EPYC, Intel Xeon).", "searches for saddles and their ends with a learned potential, and not DFT (87 atoms): 24 s on one shared H100.", "rev-vdW-DF2 force constants of an adsorbate by finite differences in our DFT code, 4 runs (87 atoms): 551 to 960 s each on 16 vCPUs (AMD EPYC, Intel Xeon)."]}